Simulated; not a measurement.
{"formula": "RbKRu2S4", "space_group": "C2", "property": "Mössbauer parameters", "of": {"nucleus": "99Ru"}, "method": {"name": "r²SCAN+rVV10", "program": "dft", "known_error": "In our tests its isomer shifts missed 11 measured ones by 0.06 mm/s on average, of a range of 1.9."}, "notes": ["The parameters are for atoms at rest. Velocities are for the γ ray of 89.4 keV. The coupling is eQVzz, for the excited level's tabulated quadrupole moment Q of +231 mb (Stone, IAEA, INDC(NDS)-0833, 2021). A site's number counts its element's sites in the structure's order.", "The hyperfine field rests on the calculated magnetic order, leaves out its orbital and dipolar parts, which can be as large, and isn't given as a value. In our tests on two oxides, with parallel spins, it was 0.9 and 2.9 times the measured one.", "The isomer shift is against Ru metal, from the density at the nucleus by a straight line that is fitted to the measured shifts of 11 sites. Four of those are complex ions, which we calculated in salts of our own choice. We haven't compared this nucleus's calculated couplings with measured ones.", "The gradients are those of the magnetic state, whose order, uneven filling of the orbitals or slight distortion can give a site a gradient or an asymmetry that the structure's symmetry forbids.", "The gradient at Ru depends on how its open d shell is filled, which spin–orbit coupling, left out here, can change. In our tests on four salts of Fe with nearly degenerate d orbitals, the splittings were mostly 1.6 to 3 times too large.", "The remaining notes are on the crystal's structure and ground state.", "r²SCAN+rVV10 can choose the wrong magnetic order, or give one to a crystal that really has none."], "caution": "The crystal's structure or ground state is in some doubt; see the notes after the results.", "values": {"sites": {"Ru1": {"isomer_shift_mm_per_s": -0.29, "quadrupole_coupling_mm_per_s": -1.0, "Vzz_1e21_V_per_m2": -13.0, "asymmetry": 0.01, "Vzz_axis": "along c", "contact_hyperfine_field_T": null}, "Ru2": {"isomer_shift_mm_per_s": -0.29, "quadrupole_coupling_mm_per_s": -1.01, "Vzz_1e21_V_per_m2": -13.0, "asymmetry": 0.02, "Vzz_axis": "along c", "contact_hyperfine_field_T": null}}, "mean_isomer_shift_mm_per_s": -0.29}, "structure": {"cell": {"a": 7.046, "b": 11.201, "c": 5.419, "beta": 112.95}, "sites": [["Rb", "2a", 0, 0, 0], ["K", "2b", 0, 0.2837, 0.5], ["Ru", "2a", 0, 0.6433, 0], ["Ru", "2b", 0, 0.6435, 0.5], ["S", "4c", 0.1973, 0.5304, 0.3513], ["S", "4c", 0.201, 0.7549, 0.8529]], "relaxed_in": "r²SCAN+rVV10", "starting_structure": "a calculated one from the Open Quantum Materials Database"}, "ground_state": {"method": "r²SCAN+rVV10", "program": "dft", "energy_above_hull_meV_per_atom": 122, "magnetic_order": "ferrimagnetic"}, "notes_on_the_results": {"notes": ["At Ru1 the calculation gives a contact hyperfine field of size 15.9 T.", "At Ru2 the calculation gives a contact hyperfine field of size 15.9 T.", "By Löwdin's projections, Ru1's d orbitals hold 7.20 electrons, and dxy + dx²−y² − (dxz + dyz)/2 − dz² is −0.08, with z along the axis of Vzz; Ru2's d orbitals hold 7.20 electrons, and dxy + dx²−y² − (dxz + dyz)/2 − dz² is −0.08, with z along the axis of Vzz. These counts move charge from anions to cations, so they compare only between sites with like neighbours, and to about 0.03 electron. A positive imbalance makes Vzz more positive, but uneven p orbitals, which aren't counted, often outweigh it.", "The remaining notes are on the crystal's structure and ground state.", "Its opposed Ru moments are equal, as in an antiferromagnet, and it counts as ferrimagnetic only because no symmetry relates their sites.", "Calculated moments can open a gap as narrow as this crystal's in one that is really a metal, as r²SCAN's do in TaSe₂, though a real gap may also be wider.", "The ground state leaves out spin–orbit coupling, which is strong on Ru, and can change or remove the moments, and with them the order and any gap."]}, "run_times": {"this_property": ["r²SCAN+rVV10 single point with electric field gradients, 2 runs (8 atoms, spin-polarised): 2.2 min (972 k-points) and 3.3 min (2,304 k-points) on 16 vCPUs (Intel Xeon).", "r²SCAN+rVV10 single point (8 atoms, 480 k-points, spin-polarised): 60 s on 16 vCPUs (Intel Xeon).", "Together these used 1.7 vCPU-hours."]}}